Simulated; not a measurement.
{"formula": "BaAuAs", "space_group": "P6_3/mmc", "property": "electron–phonon coupling and superconductivity", "method": {"name": "An attempt at harmonic phonons and their coupling to the electrons by linear response in r²SCAN, without spin–orbit coupling, and then at the isotropic Eliashberg equations, with an assumed μ* of 0.13, the conventional value (arXiv:cond-mat/9604124), which we take at the phonons' root mean square energy", "program": "dft"}, "notes": ["Spin–orbit coupling is left out, which may matter with Au.", "The second relaxation and the linear response have no dispersion forces."], "caution": "Some of these results are doubtful; see the notes after them.", "structure": {"cell": {"a": 4.553, "c": 9.032}, "sites": [["Ba", "2a", 0, 0, 0], ["Au", "2c", "1/3", "2/3", 0.25], ["As", "2d", "1/3", "2/3", 0.75]], "relaxed_in": "r²SCAN+rVV10", "starting_structure": "a calculated one from the Materials Project"}, "values": {"electron_phonon_coupling_lambda": null, "superconducting_temperature_K": null}, "ground_state": {"method": "r²SCAN+rVV10", "program": "dft", "energy_above_hull_meV_per_atom": 0, "magnetic_order": "none"}, "notes_on_the_results": {"notes": ["No value is given. It is a semimetal or a poor metal, with a plasma energy of 1.2 eV in r²SCAN, whose few carriers depend too much on the functional and the mesh.", "The run's numbers follow all the same. They may be far off.", "The DFT code relaxed the crystal again in r²SCAN, where its volume is 2.0% larger. Linear response gave its harmonic phonons and their coupling to the electrons, on a mesh that stands for a supercell 14 Å wide. The electrons' smearing of 0.4 eV, with which the phonons were calculated, can hide a weak charge-density wave. For the sums over the Fermi surface, the phonons and their coupling were interpolated onto a much denser mesh.", "Coupling: λ = 0.05, with 0.03 states per eV per atom at r²SCAN's Fermi level. The phonons that couple have a logarithmic mean of 10.6 meV and a root mean square of 13.8 meV, so λ⟨ω²⟩ = 10 meV². That product goes inversely as the mass of the atoms that move, so it weighs light atoms most, and compares the strength of scattering only between crystals of like masses. The highest phonon is 23.6 meV.", "Phonons under 14.8 meV give half of λ. By wavevector, the 2% of the zone that couples most strongly gives half. The three lowest of the 18 branches give 13%. By the atoms that move, Ba gives 0.01, Au gives 0.01 and As gives 0.02.", "Transition: the isotropic Eliashberg equations give none down to 0.1 K with an assumed repulsion of μ* = 0.13, or even 0.10.", "The coupling makes the electrons 1 + λ = 1.05 times as heavy, and with that their heat capacity over the temperature is γ = 0.23 mJ/(mol K²) per formula unit. The bands alone give a plasma energy of E = 1.2 eV and a Fermi speed of v = 0.69 × 10⁶ m/s, in the mean over directions. With no isotropic transition, no gap, penetration depth or coherence length is given.", "With an eighth of the points on the mesh for the Fermi surface, λ comes out 20% lower. That is usually mostly the coarser mesh's own error, and no error bar. The density of states on the mesh for the Fermi surface is 13% below the converged one, so λ is probably about as much too low. The figure that is given for the states at the Fermi level is the converged one, and not the mesh's. The phonons' own mesh wasn't refined. At q = (0.5, 0, 0) and q = (0.5, 0, 0.5) in the reciprocal axes of the cell that is given, where a distortion would double the primitive cell, the phonons are merely interpolated, so an instability there could be missed."], "on_the_method": {"known_error": "In our tests on 39 superconductors it gave 0.3 to 5.5 times the measured transition temperature, and typically 1.3 times, on 20 its λ was typically 1.5 times the value inferred from experiment, and a few metals that hardly superconduct, or don't, got transitions of up to 12 K. Those runs had passed the checks that this one failed."}}, "run_times": {"this_property": ["r²SCAN single point, 2 runs (6 atoms): 5 s (75 k-points) and 14 s (726 k-points) on 4 vCPUs (AMD EPYC).", "r²SCAN relaxation, 2 runs (6 atoms): 15 s (256 k-points, 2 steps) and 16 s (196 k-points, 5 steps) on 4 vCPUs (AMD EPYC).", "r²SCAN DFPT electron–phonon coupling with its ground state, Boltzmann resistivity and Eliashberg equations (6 atoms, 144 k-points, 18-point q-mesh, 3,888-point fine k- and q-mesh): 26 min on 16 vCPUs (AMD EPYC).", "Together these used 7.1 vCPU-hours."]}}